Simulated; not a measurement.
{"defect": "La in place of Zr", "place": "2.7 Å from the electrode's outer plane at interface 1", "stack": "amorphous ZrO₂ between TiN(001) electrodes with 5.2 more O per nm²", "series": ["La in place of the oxide's cation, in a stack of amorphous ZrO₂ between TiN(001) electrodes with 5.2 more O per nm², by its depth", "Impurities in place of the oxide's cation at interface 1, in a stack of amorphous ZrO₂ between TiN(001) electrodes with 5.2 more O per nm², by the element", "La in place of the oxide's cation at the interface, for amorphous ZrO₂ between electrodes, by the electrode"], "model": "The clean cell has 298 atoms and an area of 116 Å², with sides of 10.8 and 10.8 Å. It repeats the electrode and the oxide with no vacuum, so it's a shorted capacitor with two interfaces, whose outer planes of metal are 19.7 Å apart. The electrode is 5 atomic planes of rock-salt TiN(001). It has r²SCAN's lattice. The oxide has 6 O atoms beyond its formula for each interface. So thin a glass lies partly in layers along the electrodes. The learned potential PET-MAD melted the oxide and cooled it over 19 ps to its bulk's density, with springs that kept the electrode whole and the layers from mixing. r²SCAN took the lowest of 3 such stacks, tried 28 local disturbances on it (none of the last round lowered it by over 0.06 eV), and relaxed its atoms and period. It is one model, and a real interface has many structures. A barrier comes from a straight line through the oxide's inner potentials, extended towards the metal, though in a glass they can bend. ", "method": "Plane-wave PAW DFT, with waves that fade out about a cutoff of 510 eV and end at 561, a shifted 2×2×1 k-mesh and 0.2 eV of Gaussian smearing, extrapolated to none. The meta-GGA r²SCAN relaxed all the atoms. The screened hybrid HSE06, the meta-GGA LAK and the GGA PBEsol are single points on its structures. Each functional's last run had a search for lower electronic states, and a free spin unless a note says otherwise. A hybrid gives the oxide the widest gap of these, and is the least suited to the metal. The learned potential PET-MAD relaxed 12 starts at this site. r²SCAN relaxed 2 of the resulting forms. Before r²SCAN's lowest form was chosen, another learned potential relaxed 64 distortions of the best so far, and r²SCAN relaxed 1 of the new forms that it gave. The lattice is the clean stack's. Every formation energy includes r²SCAN's step to a 4×4×1 mesh, which is −0.06 eV. The oxide's band edges are its bulk's in the same functional, lined up by the potential at its inner atoms. A glass's lie in the tails of its bands. The cell is neutral, so any charge on the defect comes from the electrodes, whose Fermi level sets it. Every value is for this cell's 8.6 × 10¹³ defects per cm², with no correction to a lone defect. Inside the oxide that density favours smaller charges, lowers a positive defect's levels and raises a negative one's. No value has vibrations or temperature.", "known_errors": "Against 10 measured barriers for electrons, in stacks with stoichiometric interfaces, HSE06 was 1.34 eV off on average (42% of their size), mostly too low. That failed our check, as it did no better between like cases than predicting no change. Against 8 measured barriers for electrons, in stacks with oxidised interfaces, HSE06 was 0.80 eV off on average (25% of their size), mostly too low. That failed our check, as it did no better between like cases than predicting no change. A defect's shift of the barrier had the measured sign in 9 of 9 cases in HSE06, as a median over sites, though 7 of those medians were under 0.1 eV. No formation energy or size of a shift was checked. Where this model's barriers differ from a real gate's, a defect inside the oxide can take another charge there, and its energy differs by about its charge times that. In r²SCAN, doubling the cell's area (at one k-point) lowered the formation energies of charged defects inside the oxide by 0.07 to 0.21 eV in HfO₂ (four cases, averaging 3.5% of their mean size) and by 0.4 to 0.5 eV in SiO₂ (three, 23%). It moved two in amorphous Al₂O₃ by −0.1 and +0.7 eV, the second of which had rebuilt the small cell's glass, and two at an interface by up to 0.06 eV. A harder search, from other random starts, agreed within 0.02 eV in 22 of 23 sampled cases, and lowered one O vacancy in a glass by 1.4 eV (23%). Both used only PET-MAD. Further starts from another learned potential lowered 5 of 50 cases by over 0.1 eV, by a median of 0.4 eV (19%) and up to 4.8, and the method says whether this case had those. No search annealed, so a lower form can still be missed, above all in a glass.", "conventions": "A formation energy exchanges atoms with double hcp La and hcp Zr. A solid element has its r²SCAN structure and no spin, and a hybrid's energy for a metal is a doubtful zero. Edges and peaks count from the Fermi level, and the near atoms' places from the defect, with z rising through the oxide from interface 1 to 2. The barrier runs from the Fermi level to the oxide's conduction edge. The bands' shift fades towards a far electrode because the two are shorted. The barrier's shift follows that of the bands back to the nearer interface, and a positive one raises the electrode's effective work function. A peak is one in the density of Kohn–Sham states on the oxide's atoms near the defect, between −5 and +2.8 eV, and isn't a charge transition level. An orbital of both spins that lay wholly on those atoms would count as two states.", "the_site_in_the_clean_stack_in_r²SCAN": [{"atom": "Zr203", "bonds_angstrom": ["O 1.99", "O 2.07", "O 2.14", "O 2.14", "O 2.17", "N 2.51", "O 2.53"], "bader_charge": 2.64}], "formation_energy_eV": {"HSE06": 0.1, "LAK": 0.42, "r²SCAN": 0.22, "PBEsol": 0.08}, "electron_barrier_of_the_clean_interface_eV": {"HSE06": 2.13, "LAK": 1.77, "r²SCAN": 1.78, "PBEsol": 1.55}, "shift_of_that_barrier_eV": {"HSE06": 0.06, "LAK": 0.08, "r²SCAN": 0.07, "PBEsol": 0.07}, "agreement_of_the_functionals": {"formation_energy": "the same sign in all, with a spread of 0.34 eV, or 166% of its mean size", "shift_of_the_barrier": "the same sign in all, with a spread of 0.02 eV, or 29% of its mean size"}, "relaxed_structure": {"r²SCAN": {"bonds_angstrom": {"La299": {"O279": 2.31, "O154": 2.39, "O229": 2.4, "O227": 2.41, "O287": 2.43, "O132": 2.55, "N127": 2.72}}, "new_bonds_between_host_atoms_angstrom": {"Zr231–O279": 2.61}, "largest_move_of_a_host_atom_angstrom": {"within 5 Å": 0.54, "beyond": 0.19}, "near_atoms_angstrom": {"La299": [0.0, 0.0, 0.0], "O279": [-1.36, 0.62, 1.77], "O154": [2.07, 1.09, -0.5], "O229": [-2.21, -0.21, -0.92], "O227": [0.82, -2.1, -0.86], "O287": [-0.48, 2.22, -0.88], "O132": [1.93, -0.94, 1.38], "N127": [0.16, 0.02, -2.72], "O284": [-0.15, -2.8, 1.51], "O200": [-2.55, -1.74, 1.09], "Ti128": [2.44, 0.41, -2.2], "Ti129": [-0.28, 2.1, -2.65], "Ti130": [-2.04, -0.4, -2.71], "Ti119": [0.6, -2.07, -2.64], "O143": [1.97, 1.27, 2.56], "Zr221": [-0.02, 1.92, 2.91], "O176": [0.53, 3.2, 1.38]}}}, "other_minima_without_the_electronic_search": {"r²SCAN": [{"eV_higher": 1.23, "bonded_to": "seven O"}]}, "electrons": {"HSE06": {"oxide_edges_nearest_the_defect_in_the_clean_stack_eV": {"valence": -2.94, "conduction": 2.12}, "those_edges_as_the_layer_of_defects_shifts_them_eV": {"valence": -2.88, "conduction": 2.18}, "peaks_that_it_adds_in_that_gap": "none found", "bader_electrons_gained_by_the_electrode": -0.37, "bader_charges": {"La299": 2.18, "O279": -1.39, "O154": -1.25, "O229": -1.25, "O227": -1.25, "O287": -1.22, "O132": -1.35}, "their_changes_from_the_clean_stack": {"O279": -0.02, "O154": 0.03, "O229": 0.04, "O227": 0.04, "O287": 0.04, "O132": 0.0}, "spin_on_the_near_atoms_muB": 0.0, "shift_of_the_oxide's_bands_eV_by_distance_from_that_interface": {"4 Å": 0.06, "8 Å": 0.05, "10 Å": 0.04, "13 Å": 0.02, "16 Å": 0.03}}, "LAK": {"oxide_edges_nearest_the_defect_in_the_clean_stack_eV": {"valence": -2.33, "conduction": 1.76}, "those_edges_as_the_layer_of_defects_shifts_them_eV": {"valence": -2.26, "conduction": 1.84}, "peaks_that_it_adds_in_that_gap": "none found", "bader_electrons_gained_by_the_electrode": -0.37, "bader_charges": {"La299": 2.16, "O279": -1.38, "O154": -1.24, "O229": -1.25, "O227": -1.24, "O287": -1.21, "O132": -1.34}, "their_changes_from_the_clean_stack": {"O279": -0.02, "O154": 0.03, "O229": 0.04, "O227": 0.05, "O287": 0.04, "O132": 0.0}, "spin_on_the_near_atoms_muB": 0.0, "shift_of_the_oxide's_bands_eV_by_distance_from_that_interface": {"4 Å": 0.07, "8 Å": 0.06, "10 Å": 0.05, "13 Å": 0.03, "16 Å": 0.03}}, "r²SCAN": {"oxide_edges_nearest_the_defect_in_the_clean_stack_eV": {"valence": -2.22, "conduction": 1.77}, "those_edges_as_the_layer_of_defects_shifts_them_eV": {"valence": -2.15, "conduction": 1.84}, "peaks_that_it_adds_in_that_gap": "none found", "bader_electrons_gained_by_the_electrode": -0.36, "bader_charges": {"La299": 2.13, "O279": -1.36, "O154": -1.22, "O229": -1.22, "O227": -1.22, "O287": -1.19, "O132": -1.33}, "their_changes_from_the_clean_stack": {"O279": -0.02, "O154": 0.03, "O229": 0.04, "O227": 0.05, "O287": 0.04, "O132": 0.0}, "spin_on_the_near_atoms_muB": 0.0, "shift_of_the_oxide's_bands_eV_by_distance_from_that_interface": {"4 Å": 0.07, "8 Å": 0.06, "10 Å": 0.04, "13 Å": 0.03, "16 Å": 0.03}}, "PBEsol": {"oxide_edges_nearest_the_defect_in_the_clean_stack_eV": {"valence": -1.94, "conduction": 1.54}, "those_edges_as_the_layer_of_defects_shifts_them_eV": {"valence": -1.87, "conduction": 1.61}, "peaks_that_it_adds_in_that_gap": "none found", "bader_electrons_gained_by_the_electrode": -0.33, "bader_charges": {"La299": 2.05, "O279": -1.3, "O154": -1.16, "O229": -1.17, "O227": -1.16, "O287": -1.13, "O132": -1.27}, "their_changes_from_the_clean_stack": {"O279": -0.02, "O154": 0.03, "O229": 0.04, "O227": 0.05, "O287": 0.04, "O132": 0.0}, "spin_on_the_near_atoms_muB": 0.0, "shift_of_the_oxide's_bands_eV_by_distance_from_that_interface": {"4 Å": 0.07, "8 Å": 0.06, "10 Å": 0.04, "13 Å": 0.03, "16 Å": 0.03}}}, "run_times": ["search of the defect's forms with the learned potential PET-MAD (298 atoms): 213 s on 16 vCPUs (AMD EPYC).", "relaxation with r²SCAN, 4 runs (298 atoms): 122 to 927 s each on 16 vCPUs (AMD EPYC, AMD EPYC 9R45, Intel Xeon, Intel Xeon 6975P-C).", "single point with r²SCAN, 4 runs (298 atoms): 236 to 1,612 s each on 32 vCPUs (AMD EPYC, AMD EPYC 9755).", "relaxations with a learned potential, and not DFT (298 atoms): 12 s on one shared H100.", "single point with HSE06 (298 atoms): 178 s on one H200.", "run in the DFT code that needed a larger machine (298 atoms): 3,545 s on 60 vCPUs (Intel Xeon).", "single point with HSE06 (298 atoms): 204 s on one H100.", "single point with LAK, 2 runs (298 atoms): 547 to 1,058 s each on 32 vCPUs (AMD EPYC).", "single point with PBEsol, 2 runs (298 atoms): 448 to 732 s each on 32 vCPUs (AMD EPYC, Intel Xeon)."]}